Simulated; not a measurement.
{"formula": "LaY2SnC", "space_group": "P4/mmm", "property": "optical response and colour of a metal", "method": {"name": "r²SCAN", "program": "dft", "known_error": "In our tests on 21 metals, its reflectance near 633 nm missed the measured one by 4 percentage points in the median, but by 19 to 28 in copper, TiN and AuAl₂, and in an earlier test by 38 in VN."}, "notes": ["The spectrum is that of independent particles, without local fields or spin–orbit coupling. The free electrons' damping isn't calculated, but taken as 0.1 eV. The transitions between bands are smeared by 0.1 eV, and their lifetimes, which would smooth peaks and dips, are left out.", "A reflectance is a flat surface's at normal incidence, and the colour is that of its mirror reflection in daylight. They and ε are means over polarisations. The film is free-standing and has that mean ε, and the sunlight is AM1.5G. The sphere is far smaller than the wavelength, and a value for a range is a mean over photon energy. The dip is the lowest clear local minimum from 390 to 750 nm, and its place is only rough.", "r²SCAN misplaces the f levels of La, so the transitions from or to them are unreliable.", "The lowest plasmon is taken as the first energy at which ε₁ rises through zero with an ε₂ under 2, or under 5 if that zero is sharp. The strongest peak of energy loss can lie far higher. Over 8 eV ε₁ often grazes zero, so the plasmon can be many eV wide, and another zero could have counted. Its energy hasn't been tested against measurement."], "structure": {"cell": {"a": 4.934, "c": 5.178}, "sites": [["La", "1a", 0, 0, 0], ["Y", "2e", 0, 0.5, 0.5], ["Sn", "1c", 0.5, 0.5, 0], ["C", "1b", 0, 0, 0.5]], "relaxed_in": "r²SCAN", "starting_structure": "a calculated one from the Alexandria database"}, "values": {"unscreened_plasma_energy_of_free_electrons_eV": 3.08, "least_unscreened_plasma_energy_over_polarisations_eV": 2.93, "polarisation_of_plasmon_and_onset": "none, as they are those of the mean ε", "lowest_plasmon_eV": 13.56, "interband_onset_eV": 0.46, "reflectance_percent": {"450 nm": 39, "550 nm": 42, "633 nm": 40, "650 nm": 40}, "permittivity_at_633_nm": {"ε1": 6.6, "ε2": 12}, "dip_in_reflectance": {"wavelength_nm": 460, "reflectance_percent": 39}, "interband_ε2": {"0.5 eV": 2.0, "0.75 eV": 12, "1 eV": 20, "1.25 eV": 21, "1.5 eV": 17, "2 eV": 12, "3 eV": 15, "5 eV": 7.7}, "colour_CIELAB": {"L*": 70, "a*": -2, "b*": 1, "C*": 2}, "sunlight_absorbed_by_an_opaque_piece_percent": 55, "daylight_through_a_10_nm_film_percent": 32, "width_of_hyperbolic_range_eV": 0.0, "absorption_of_a_small_sphere_in_water_um2_per_um3": {"400 to 700 nm": 13, "700 to 1350 nm": 6.4}, "mean_interband_ε2_from_800_to_2500_nm": 16}, "ground_state": {"method": "r²SCAN", "program": "dft", "energy_above_hull_meV_per_atom": 43, "magnetic_order": "none"}, "notes_on_the_results": {"notes": ["The free electrons' plasma energy is 3.08 eV (3.2 across c and 2.9 along c). The mean ε₁ first rises through zero at 0.55 eV, but with an ε₂ of 9.5 that is too damped to count as a plasmon. The lowest zero that is sharp, or has little loss, is the plasmon at 13.56 eV.", "Up to 8 eV, the mean ε₂ of the transitions between bands has local peaks of 22 at 1.2 eV and 15 at 3.2 eV. It first reaches 1 at 0.46 eV. A clear window, in which it stays under 1 just above the plasmon, is looked for only where the plasmon lies under 5 eV.", "The absorption of a small sphere of it in water has no strong, clear peak between 0.5 and 5 eV, but rises to 67 μm² per μm³ by 5 eV. The sphere's plasmon needs ε₁ near −3.5 and a small ε₂.", "From 4.21 eV to 4.54 eV, ε₁ is negative for one polarisation and positive for another, and that is the widest of several such stretches. But to count as hyperbolic it has to be larger in size than ε₂ in both, and no such range is 0.05 eV wide. Within that stretch it comes nearest at 4.36 eV, where ε is −0.51 + 7.6i across c and 0.58 + 9.6i along c."]}, "run_times": {"this_property": ["r²SCAN single point with independent-particle optics (5 atoms, 490 k-points, 245-point k-mesh for the optics, 86 bands, k·p interpolation between the k-points): 36 s on 4 vCPUs (AMD EPYC)."]}}